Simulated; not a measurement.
{"formula": "Cs3NaAg2F9", "space_group": "P-3m1", "property": "effective masses", "method": {"name": "r²SCAN without spin–orbit coupling or phonons, as the bare bands' conductivity masses, averaged over each edge's carriers at 300 K", "program": "The DFT code and BoltzTraP2 26.3.1"}, "notes": ["A carrier's mass is the harmonic mean over directions.", "The distance to the next band is the least at one k-point, among the states within 0.1 eV of the edge.", "The masses are averaged over magnetic domains.", "The moments are held in their order, which a real crystal may have lost at 300 K. Another order, even of nearly the same energy, can halve or double a heavy mass.", "The remaining notes are on the crystal's structure and ground state.", "r²SCAN can choose the wrong magnetic order, or give one to a crystal that really has none."], "caution": "Some of these results are doubtful; see the notes after them.", "structure": {"cell": {"a": 6.242, "c": 7.651}, "sites": [["Cs", "1a", 0, 0, 0], ["Cs", "2d", "1/3", "2/3", 0.3447], ["Na", "1b", 0, 0, 0.5], ["Ag", "2d", "1/3", "2/3", 0.8397], ["F", "3e", 0.5, 0, 0], ["F", "6i", 0.1725, 0.8275, 0.6806]], "relaxed_in": "r²SCAN", "starting_structure": "a calculated one from the Alexandria database"}, "values": {"electron_mass_mₑ": 3.3, "electron_masses_by_direction_mₑ": {"in the ab plane": 2.3, "along c": 29}, "electron_density_of_states_mass_mₑ": 5.3, "effective_density_of_conduction_states_at_300_K_per_cm3": 3.1e+20, "distance_to_the_next_conduction_band_of_its_spin_eV": 0.01, "hole_mass_mₑ": 5.7, "hole_masses_by_direction_mₑ": {"in the ab plane": 4.1, "along c": 32}, "hole_density_of_states_mass_mₑ": 7.1, "effective_density_of_valence_states_at_300_K_per_cm3": 4.8e+20, "distance_to_the_next_valence_band_of_its_spin_eV": 0.2}, "ground_state": {"method": "r²SCAN", "program": "dft", "energy_above_hull_meV_per_atom": 16, "magnetic_order": "antiferromagnetic"}, "notes_on_the_results": {"notes": ["The gap of these bands, 0.48 eV, is well under HSE06's, 1.02, so their edges may be other states than the real ones, or have other shapes.", "The magnetic cell is twice as large as the crystal's primitive cell. That folds the bands, so the next band can be the same one, brought from another wavevector.", "The remaining notes are on the crystal's structure and ground state.", "In its magnetic order, a distortion strains the crystal by up to 1.6% and shifts atoms by up to 0.06 Å, which is averaged out in the structure that is given.", "Without a U, the gap in r²SCAN of a compound with moments on an open d shell can be several times too narrow."], "on_the_method": {"known_error": "We have no test on magnets or on bands as narrow as its electrons' and holes', whose masses depend strongly on the functional, and whose real carriers often hop as small polarons."}}, "run_times": {"this_property": ["r²SCAN single point with band energies, 6 runs (30 atoms, 72 k-points, spin-polarised): from 10 s (bands at 1 k-point) to 2.9 min (bands at 320 k-points) on 16 vCPUs, summing to 7.5 min.", "BoltzTraP2, band interpolation and Boltzmann transport (30 atoms, 10 bands, 522 irreducible k-points): 6 s on 4 vCPUs (Intel Xeon).", "Together these used 2.0 vCPU-hours."]}}